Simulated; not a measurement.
{"formula": "BiSbO4", "space_group": "C2/c", "property": "the optical frequencies, with the atoms that move in each", "method": {"name": "lattice dynamics at Γ, starting from the crystal as relaxed in PBE0", "program": "our DFT code", "run_in": "PBE0", "as_run": ["Our DFT code calculated the vibrations at Γ by perturbation theory in PBE0, for the relaxed crystal. The force constants come from a coarser k-mesh than usual, and are corrected by the change that r²SCAN shows between the two."], "in_general": "The harmonic frequencies at the zone centre of the primitive cell are calculated in the ground state's own method and magnetic order, for a metal or an insulator. They leave out the longitudinal shift, anharmonicity and the rest of the zone, so they can't show that a crystal is stable. Against 15 or more crystals' measurements, r²SCAN's and HSE06's highest frequency was typically 2 or 3% off, more if soft. Our DFT code gives the force constants, or VASP the forces on displaced atoms, from which our own scripts take them. The scripts impose the crystal's symmetry and the acoustic sum rule, and find the modes."}, "notes": ["Our DFT code calculated the vibrations at Γ by perturbation theory in PBE0, for the relaxed crystal. The force constants come from a coarser k-mesh than usual, and are corrected by the change that r²SCAN shows between the two."], "values": {"lowest_optical_vibration_at_Γ_in_cm⁻¹": 60, "highest_vibration_at_Γ_without_the_longitudinal_shift_in_cm⁻¹": 803}, "structure": {"cell": {"a": 12.043, "b": 4.899, "c": 5.537, "beta": 103.81}, "sites": [["Bi", "4e", 0, 0.2332, 0.25], ["Sb", "4c", 0.25, 0.25, 0], ["O", "8f", 0.0968, 0.0897, 0.9607], ["O", "8f", 0.1889, 0.4748, 0.698]], "relaxed_in": "PBE0", "starting_structure": "a measured one from the Crystallography Open Database"}, "notes_on_the_results": {"notes": ["Optical vibrations at Γ in cm⁻¹, each with the element that has the largest share of its kinetic energy: 60 (99% Bi), 81 (44% Bi), 122 (46% Sb), 126 (91% O), 143 (98% Bi), 152 (88% Bi), 159 (41% O), 211 (68% O), 215 (80% Sb), 228 (99% O), 244 (98% O), 264 (74% O), 268 (83% O), 278 (71% Sb), 287 (71% Sb), 339 (83% O), 342 (99% O), 375 (89% O), 394 (99% O), 396 (85% O), 409 (100% O), 421 (55% O), 459 (100% O), 467 (100% O), 517 (92% O), 580 (100% O), 606 (100% O), 631 (95% O), 641 (94% O), 682 (95% O), 721 (96% O), 736 (100% O), 803 (100% O). In a polar crystal these are the transverse frequencies.", "Each element's frequency in cm⁻¹, if one of its atoms moved in every primitive cell, all in step, with the other atoms held, as a root mean square over sites and directions: Bi 127, Sb 271 and O 478. The root mean square of all the frequencies at Γ, with the three acoustic ones as zero, is 409 cm⁻¹."]}, "run_times": {"this_calculation": ["Our DFT code, PBE0 DFPT Γ-point phonons with their ground state (12 atoms, 30 k-points): 7.9 min on 16 vCPUs (AMD EPYC).", "Our DFT code, r²SCAN DFPT Γ-point phonons with their ground state, 2 runs (12 atoms): 11 s (30 k-points) and 12 s (60 k-points) on 16 vCPUs (AMD EPYC).", "Together these used 2.2 vCPU-hours."]}}